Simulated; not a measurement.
{"formula": "Ta5GaB2", "space_group": "I4/mcm", "property": "orbital make-up of the electronic states", "method": {"name": "r²SCAN, with Löwdin's projections of the states", "program": "our DFT code", "known_error": "In our tests on 61 crystals, our DFT code and VASP agreed within 0.05 eV on a centre and 1 point on a share nine times in ten, but another choice of orbitals often changes a share by 10 to 60% of itself, and typically moves a centre by 0.1 eV, or by 0.3 for an early metal's d and 0.7 for a metal's p."}, "notes": ["Our DFT code projects the states on free atoms' orbitals, made orthogonal by Löwdin's method, and our own script averages over energy, so counts and shares are approximate.", "A shell's centre is the mean energy of the middle 80% of its filled states, over all its element's atoms, and its marks are the means around their 10% and 90% points. Its count includes its share of the bonds, so a formally empty shell has one too.", "Energies are from the Fermi level, and states are counted down to −17 eV. A shell may have gaps between its marks, so its centre is a mean and needn't be a level. Weight in a distant band can pull a mark far out, and the centre too.", "Densities of states are of both spins, and are converged to about 5%, except beside narrow peaks and in dips. Those at the Fermi level are averaged over about 0.1 eV, so beside a steep edge they take in its tail.", "The rest of the states lies in shells that aren't named, such as most elements' outer s, or in no orbital, as between the atoms. Most metals' empty p shells aren't projected on, so their neighbours' counts and shares take in part of that weight.", "These states are calculated without spin–orbit coupling, which would split Ta 5d."], "values": {"filled_shells": {"Ta 5d": {"electrons_per_atom": 3.9, "centre_eV": -2.22, "lower_mark_eV": -6.0, "upper_mark_eV": -0.5}, "Ga 4s": {"electrons_per_atom": 1.1, "centre_eV": -7.3, "lower_mark_eV": -8.4, "upper_mark_eV": -3.4}, "Ga 4p": {"electrons_per_atom": 2.6, "centre_eV": -2.76, "lower_mark_eV": -5.6, "upper_mark_eV": -1.0}, "B 2p": {"electrons_per_atom": 2.6, "centre_eV": -3.41, "lower_mark_eV": -6.5, "upper_mark_eV": -1.3}}, "states_at_the_fermi_level_per_eV_per_atom": 0.41, "mean_states_per_eV_per_atom_in_ranges_from_the_fermi_level": {"−1.5 to 0 eV": 0.82, "−0.3 to 0 eV": 0.46, "0 to 0.3 eV": 0.4, "0 to 1.5 eV": 0.28}, "shares_at_the_fermi_level_percent": {"Ta 5d": 85, "B 2p": 6, "Ga 4p": 3, "the rest": 7}, "states_at_the_fermi_level_per_eV_per_atom_of_its_element": {"Ta 5d": 0.55, "Ga 4s": 0.011, "Ga 4p": 0.088, "B 2p": 0.094}}, "structure": {"cell": {"a": 6.257, "c": 11.656}, "sites": [["Ta", "4c", 0, 0, 0], ["Ta", "16l", 0.1675, 0.6675, 0.1356], ["Ga", "4a", 0, 0, 0.25], ["B", "8h", 0.3801, 0.8801, 0]], "relaxed_in": "r²SCAN", "starting_structure": "a calculated one from the Alexandria database"}, "ground_state": {"method": "r²SCAN", "program": "our DFT code", "energy_above_hull_meV_per_atom": 19, "magnetic_order": "none"}, "notes_on_the_results": {"notes": ["Within 1.5 eV of the Fermi level the density of states, per eV and atom and averaged over about 0.1 eV, is highest (1.17) at −1.25 eV. It stays above half of that from −1.78 to −0.48 eV, which reaches beyond those 1.5 eV. Within 1.5 eV of the Fermi level it is lowest (0.16) at +0.80 eV."]}, "run_times": {"this_property": ["Our DFT code, r²SCAN single point with density of states (16 atoms, 7×7×7 k-mesh, 12×12×12 k-mesh for the density of states): 25 s on 16 vCPUs (AMD EPYC)."]}}